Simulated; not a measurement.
{"formula": "Sr3InO", "space_group": "P6_3/mmc", "property": "band gap", "method": {"name": "HSE06, without phonons or spin–orbit coupling", "program": "dft", "known_error": "In our tests HSE06 left no gap in two magnets that are measured to have one of about 1 eV or more."}, "notes": ["The calculation keeps the crystal's symmetry, so it could miss a gap that needs orbitals or charges to order, or atoms to pair.", "The remaining notes are on the crystal's structure and ground state.", "r²SCAN+rVV10 can give a metal moments that are too large, or that the real one lacks, and can choose the wrong order."], "values": {"band_gap_eV": 0.0, "sizes_of_the_largest_moments_within_atomic_spheres_μB": {"In": 0.3}}, "structure": {"cell": {"a": 7.335, "c": 6.153}, "sites": [["Sr", "6h", 0.8407, 0.6814, 0.25], ["In", "2c", "1/3", "2/3", 0.25], ["O", "2a", 0, 0, 0]], "relaxed_in": "r²SCAN+rVV10", "starting_structure": "a calculated one from the Alexandria database"}, "ground_state": {"method": "r²SCAN+rVV10", "program": "dft", "energy_above_hull_meV_per_atom": 21, "band_gap_eV": 0.0, "magnetic_order": "ferromagnetic"}, "notes_on_the_results": {"notes": ["Neither spin has a gap at the Fermi level in HSE06.", "The remaining notes are on the crystal's structure and ground state.", "The crystal's relaxation began in space group C2/m with 10 atoms in the primitive cell, and ended within 0.03 Å of the higher symmetry of space group P6_3/mmc.", "The crystal lies 21 meV per atom above another structure of this formula, one from OQMD in space group Pm-3m."]}, "run_times": {"this_property": ["HSE06 single point with band energies (10 atoms, 50 k-points, bands at 8 k-points, spin-polarised): 11 min on 16 vCPUs (AMD EPYC)."]}}